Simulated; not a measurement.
{"formula": "Y2TiTe4", "space_group": "C2/m", "property": "magnetic ground state among collinear orders", "method": {"name": "r²SCAN+rVV10", "program": "dft", "known_error": "On insulators without a U in our tests, it told rightly whether a magnet has a net moment or is an antiferromagnet in 124 of 135, missed measured ordered moments by 0.4 μB on average, and gave an order to 9 of 22 that really have none. Its competing phases and elements may have used any of our builds. Put on one zero, their energies agreed within 0.13 meV per atom in nine of ten, but about one magnetic run in fifty ended in another state."}, "notes": ["The moments are spins alone, and a site's is that within a sphere whose radius is about 0.4 of its atom's shortest bond.", "The values with spin–orbit coupling rest on a further run, with no atom moved and the spins started along c. All the others leave it out.", "Without a U, the gap in r²SCAN+rVV10 of a compound with moments on an open d shell can be several times too narrow."], "caution": "Some of these results are doubtful; see the notes after them.", "values": {"magnetic_order": "antiferromagnetic", "kind_of_order_is_decided_in_this_method": true, "net_moment_μB_per_formula_unit": 0.0, "site_moments_μB": {"Ti": [1.39, -1.39]}, "with_spin_orbit": {"sizes_of_spin_moments_μB": {"Ti": 1.39}}, "without_it_on_the_same_k_points": {"sizes_of_spin_moments_μB": {"Ti": 1.39}}, "list_of_orders": [{"order": "the ground state's order (spins opposed in all of the Ti–Ti pairs at 4.27 Å, none at 7.50 Å and half at 7.98 Å)", "energy_meV_per_magnetic_atom": -44}, {"order": "spins opposed in all of the Ti–Ti pairs at 4.27 Å, half at 7.50 Å and half at 7.98 Å", "energy_meV_per_magnetic_atom": -42}, {"order": "spins opposed in all of the Ti–Ti pairs at 4.27 Å, all at 7.50 Å and half at 7.98 Å", "energy_meV_per_magnetic_atom": -40}, {"order": "spins opposed in none of the Ti–Ti pairs at 4.27 Å, all at 7.50 Å and all at 7.98 Å", "energy_meV_per_magnetic_atom": -3.9}, {"order": "parallel spins", "energy_meV_per_magnetic_atom": 0}]}, "structure": {"cell": {"a": 15.408, "b": 4.256, "c": 7.493, "beta": 118.7}, "sites": [["Y", "4i", 0.2577, 0, 0.2715], ["Ti", "2a", 0, 0, 0], ["Te", "4i", 0.111, 0, 0.4365], ["Te", "4i", 0.3789, 0, 0.0378]], "relaxed_in": "r²SCAN+rVV10", "starting_structure": "a calculated one from the Alexandria database"}, "ground_state": {"method": "r²SCAN+rVV10", "program": "dft", "energy_above_hull_meV_per_atom": 36}, "notes_on_the_results": {"notes": ["By their coarse meshes of k-points, the list's energies can be several meV off.", "Spins are opposed in all of the Ti–Ti pairs at 4.26 Å. The spins form alternating (110) layers, 4.1 Å apart.", "This is the lowest state found from eight collinear starts. The list's distances and energies, per Ti, are from rougher runs with fewer k-points, on the structure relaxed from parallel spins. With the two compared states relaxed and with the full k-points, this state lies 49 meV per Ti below parallel spins. The list leaves out further states, from +0.4 up."]}}